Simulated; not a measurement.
{"formula": "CsKEu2Bi2", "space_group": "P4mm", "property": "refractive index and optical absorption", "method": {"name": "r²SCAN+rVV10 by independent particles, moved to HSE06's gap, without excitons, local fields, phonons or spin–orbit coupling", "program": "dft", "known_error": "In our test on PbTe, whose gap spin–orbit coupling nearly closes, this method falsely made it a solar cell of 28% efficiency."}, "notes": ["Spin–orbit coupling, which is left out, may change the gap and this spectrum.", "The onsets share the error of HSE06's gap. In our tests on three rock-salt chalcogenides of divalent europium, HSE06's gap was 1 to 1.5 eV narrower than the measured one, and we have no test on its other compounds.", "The remaining notes are on the crystal's structure and ground state.", "r²SCAN can make the volume of a compound of divalent Eu 5% too small.", "r²SCAN puts europium's filled 4f states too high, so the real gap may be much wider than r²SCAN's.", "With spin–orbit coupling a gap in r²SCAN+rVV10 is usually too narrow, so it needn't be nearer the real one than the gap without.", "r²SCAN+rVV10 can choose the wrong magnetic order, or give one to a crystal that really has none."], "caution": "Some of these results are doubtful; see the notes after them.", "values": {"refractive_index_at_long_wavelengths": 2.58, "electronic_permittivity": 6.67, "refractive_index_at_589_nm": 2.63, "refractive_index_at_589_nm_by_polarisation": {"across c": 2.64, "along c": 2.63}, "birefringence_at_long_wavelengths": 0.15, "birefringence_at_589_nm": 0.015, "abbe_number": null, "onset_of_direct_absorption_at_1_per_μm_eV": 1.31, "onset_above_band_gap_eV": 0.19, "onset_of_direct_absorption_at_10_per_μm_eV": 1.73, "direct_absorption_at_589_nm_per_μm": 6.9, "efficiency_of_an_ideal_solar_cell_0.5_μm_thick_by_direct_absorption_percent": 26.8}, "structure": {"cell": {"a": 5.566, "c": 8.747}, "sites": [["Cs", "1a", 0, 0, 0], ["K", "1b", 0.5, 0.5, 0.2648], ["Eu", "2c", 0.5, 0, 0.6337], ["Bi", "1a", 0, 0, 0.4293], ["Bi", "1b", 0.5, 0.5, 0.8422]], "relaxed_in": "r²SCAN+rVV10", "starting_structure": "a calculated one from the Open Quantum Materials Database"}, "ground_state": {"method": "r²SCAN+rVV10", "program": "dft", "energy_above_hull_meV_per_atom": 43, "magnetic_order": "ferromagnetic", "kind_of_order_is_decided_in_this_method": false}, "notes_on_the_results": {"notes": ["Spin–orbit coupling takes much of r²SCAN+rVV10's gap, so this spectrum, which lacks it, may be far from the real one.", "Every transition is moved up by 1.08 eV, which makes the least direct gap 1.26 eV, as in HSE06. The band gap in HSE06 is 1.11 eV, and without phonons nothing is absorbed between the two.", "The transition across r²SCAN+rVV10's least direct gap, at M, is weak: its Kane energy 2|p|²/m is 0.04 eV, as a mean over polarisations (0.07 across c and 0.00 along c). That is summed over the 5 transitions within about 0.03 eV of the lowest. The first transition at that point whose mean Kane energy is 1 eV or more lies 1.93 eV higher.", "The polarisations' onsets lie close together: their spread, from where one reaches 1 per μm to where all do, is 0.05 eV.", "Up to 8 eV, the mean ε₂, smoothed by 0.1 eV, has peaks of 3.1 at 1.8 eV, 11 at 4.2 eV, 9.9 at 5.0 eV and 2.9 at 7.4 eV.", "Light of 589 nm lies above the direct gap, so the index there is the real part of a complex one, which we haven't tested and which can change fast with the wavelength. The mean index rises by 0.2429 from 656 to 486 nm, for an Abbe number of 6.7, which doesn't count, since the crystal absorbs at or near those wavelengths.", "Sunlight (AM1.5G) offers 44.0 mA/cm² above the band gap of 1.11 eV, of which a film 500 nm thick on a mirror, with no reflection at its front, absorbs 35.7 by direct transitions. With only the radiative loss of a perfect absorber with that gap, a film's efficiency would be 26.8%. That is as uncertain as the absorption near the edge.", "The shift exceeds the gap that it corrects, so the strength of the absorption near the edge is uncertain. Where that absorption is strong, the index is uncertain too, even at long wavelengths. In a magnet one shift for all transitions is crude, and those within an ion's own shell, which colour many such crystals, are missing. With Bi, spin–orbit coupling could lower the edge by anything from almost nothing to about 1.2 eV, and no value from this spectrum is corrected for that. If p, d or f levels of Bi form a band edge, spin–orbit coupling mixes them, which can brighten a weak or forbidden transition, though not one that parity forbids. r²SCAN+rVV10 misplaces the f levels of Eu, so the transitions from or to them are unreliable.", "The remaining notes are on the crystal's structure and ground state.", "The magnetic order is undecided, since the lowest states are too close to rank with confidence.", "The gap depends on the order: in r²SCAN+rVV10 and on the same k-points, another state, with opposed spins and no net moment, has a gap that is 0.08 eV wider."]}, "run_times": {"this_property": ["HSE06 single point with band energies (6 atoms, 32 k-points, bands at 3 k-points, spin-polarised): 45 s on 16 vCPUs (Intel Xeon).", "r²SCAN+rVV10 single point with independent-particle optics (6 atoms, 200 k-points, 100-point k-mesh for the optics, 117 bands, k·p interpolation between the k-points, spin-polarised): 2.4 min on 4 vCPUs (Intel Xeon).", "r²SCAN+rVV10 single point with independent-particle optics (6 atoms, 200 k-points, 1 k-point for the optics, 34 empty bands, spin-polarised): 2.6 min on 4 vCPUs (Intel Xeon).", "Together these used 32 vCPU-minutes."]}}